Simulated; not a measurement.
{"formula": "Ru2MnGe", "space_group": "Fm-3m", "property": "relaxed structure and ground state", "method": {"name": "LAK", "program": "VASP 6.6.1", "in_general": "The crystal is relaxed with density functional theory in VASP, a plane-wave PAW code, using LAK, a meta-GGA functional, with spin. DFT starts from a learned potential's guess (PET-MAD or PET-OMat) where that lies near the starting structure, and from the starting structure too where the guess goes far. A few collinear magnetic orders are tried wherever a moment survives, and the relaxation keeps the starting symmetry unless such an order lowers it. All this is at 0 K, for perfectly ordered crystals, without zero-point energy, spin–orbit coupling, a Hubbard U or long-range dispersion forces. VASP gives the energies, forces and stresses, and our own optimiser moves the atoms and the cell, with the stress corrected for the finite cutoff."}, "structure": {"cell": {"a": 6.061}, "sites": [["Ru", "8c", 0.25, 0.25, 0.25], ["Mn", "4a", 0, 0, 0], ["Ge", "4b", 0.5, 0.5, 0.5]], "relaxed_in": "LAK", "starting_structure": "a calculated one from the Materials Cloud three-dimensional crystals database, as copied in the data set Massive Atomic Diversity", "before_relaxation": {"space_group": "Fm-3m", "cell": {"a": 5.924}, "sites": [["Ru", "8c", 0.25, 0.25, 0.25], ["Mn", "4a", 0, 0, 0], ["Ge", "4b", 0.5, 0.5, 0.5]]}}, "values": {"volume_Å3_per_atom": 13.92, "density_g_per_cm3": 9.84, "formation_energy_eV_per_atom": -0.37, "band_gap_eV": 0.0, "magnetic_order": "antiferromagnetic", "net_spin_moment_μB_per_formula_unit": 0.0, "largest_atomic_spin_moment_μB": 3.6}, "notes_on_the_results": {"notes": ["Relaxed Ru₂MnGe: space group Fm-3m, 4 atoms in the primitive cell, 13.92 Å³ per atom, 9.84 g/cm³", "Neighbours: Ru has 4 Ge at 2.62 Å, 4 Mn at 2.62 Å and 6 Ru at 3.03 Å. Mn has 8 Ru at 2.62 Å and 6 Ge at 3.03 Å. Ge has 8 Ru at 2.62 Å and 6 Mn at 3.03 Å.", "Formation energy: −0.370 eV per atom, from hcp Ru (space group P6_3/mmc), antiferromagnetic δ-Mn (space group Im-3m, not its usual form) and Ge (space group Fd-3m).", "Magnetism: antiferromagnetic, with no net moment. Spins are opposed in half of the Mn–Mn pairs at 4.29 Å and in all at 6.06 Å. The spins form alternating (111) layers, 3.5 Å apart. The moments within atomic spheres, whose radii are about 0.4 of each atom's shortest bond and so grow with it, are Ru ±0.13, Mn ±3.60 μB.", "This is the lowest state found from four collinear starts. On the structure relaxed from parallel spins, rougher runs with fewer k-points give the states these energies in meV per Mn, by the share of Mn–Mn pairs that are opposed: this order (half at 4.28 Å and all at 6.06 Å), −135; parallel, 0; 2/3 at 4.28 Å and none at 6.06 Å, +9.0; 2/3 at 4.28 Å and 1/3 at 6.06 Å, +27. With each relaxed and with the full k-points, this state lies 134 meV per Mn below parallel spins.", "Band gap (LAK): none, so it is a metal. The density of states at the Fermi level, averaged over about 0.1 eV, is 0.49 per eV per atom."]}, "run_times": {"this_calculation": ["VASP, LAK single point, 7 runs (spin-polarised, light settings): from 68 s (4 atoms, 5×5×5 k-mesh) to 37 min (16 atoms, 128 k-points) on 4 vCPUs (AMD EPYC), summing to 62 min.", "VASP, LAK single point (8 atoms, 500 k-points, spin-polarised): 6.5 min on 16 vCPUs (AMD EPYC).", "The learned potential PET-OMat, finite-difference Hessian to precondition DFT's relaxation, 4 runs: from 11 s (4 atoms) to 11 s (8 atoms) on 4 vCPUs (AMD EPYC), summing to 44 s.", "VASP, LAK relaxation (4 atoms, 7×7×7 k-mesh, spin-polarised, 4 steps): 6.4 min on 4 vCPUs (AMD EPYC).", "VASP, LAK relaxation, 3 runs (spin-polarised, 3 steps): from 4.5 min (4 atoms, 2,000 k-points) to 15 min (8 atoms, 500 k-points) on 16 vCPUs, summing to 28 min.", "VASP, LAK single point with band energies (8 atoms, 500 k-points, bands at 98 k-points, spin-polarised): 10 min on 16 vCPUs (Intel Xeon).", "Together these used 17 vCPU-hours."]}}